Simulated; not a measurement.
{"formula": "MgMnGe", "space_group": "P4/nmm", "property": "magnetocrystalline anisotropy and orbital moments", "method": {"name": "r²SCAN with spin–orbit coupling, in the projected form, by second variation, summed by tetrahedra", "program": "dft", "known_error": "On 20 ferromagnetic metals in our tests, given their measured structures and orders, it had the measured easy direction for 16 and the anisotropy constant within a factor of two for 10, but another order can reverse its sign. r²SCAN has no unique form for spins that can tilt. On 60 random magnets with small cells, in the DFT code but with smearing, older PAW data and coarser k-meshes, the spin–orbit part in its multicollinear form, which we trust less, differed from the projected form's by a median of 21%, and had the other sign for 6. In the projected form, second variation came within 10% of self-consistent runs for 56 of the 58 of those that had both."}, "notes": ["In the calculated order, spins are opposed in all of the Mn–Mn pairs at 2.84 Å and in none at 4.01 Å. The real crystal's pattern can be another.", "The anisotropy is for 0 K, and includes the dipolar energy. We haven't tested the orbital moments against measurements.", "The remaining notes are on the crystal's structure and ground state.", "r²SCAN can give a metal moments that are too large, or that the real one lacks, and can choose the wrong order.", "r²SCAN's large moments on Mn made several metals' volumes over 5% too large in our tests."], "values": {"anisotropy_constant_MJ_per_m3": 0.51, "anisotropy_energy_meV_per_magnetic_atom": 0.17, "easy_axis": "c", "direction_is_clear_of_the_k_point_error": true, "orbital_moments_μB": {"spins along c": {"Mn": 0.015}, "spins along a": {"Mn": 0.016}}}, "structure": {"origin_choice": 2, "cell": {"a": 4.012, "c": 6.538}, "sites": [["Mg", "2c", 0.25, 0.25, 0.3377], ["Mn", "2a", 0.75, 0.25, 0], ["Ge", "2c", 0.25, 0.25, 0.7557]], "relaxed_in": "r²SCAN", "starting_structure": "a measured one from the Crystallography Open Database"}, "measured": ["The measured direction of the moments is in the basal plane, at 2 K, by neutron diffraction (Welter et al., Solid State Communications, 1998).", "A measured direction is that of the real order, which may not be the calculated one, and can change with temperature."], "ground_state": {"method": "r²SCAN", "program": "dft", "energy_above_hull_meV_per_atom": 0, "magnetic_order": "antiferromagnetic"}, "notes_on_the_results": {"notes": ["Spin–orbit coupling is added to the collinear state by second variation. In r²SCAN the spin moments within atomic spheres are Mn ±3.58 μB.", "The easy axis is c. Spins at right angles to it, along a, cost 0.168 meV per magnetic atom more, so K = 0.51 MJ/m³, to within about 0.04 from the k-points and how they are summed.", "In meV per magnetic atom, the energy along a less that along c is made of +0.100 from spin–orbit coupling in second variation with smearing, +0.005 from removing the smearing and +0.062 from the dipolar fields between the atoms (without a sample's shape). Half the change in each element's spin–orbit energy is Mg +0.001, Mn +0.056, Ge +0.044. That splits what two elements cause together equally between them, and would add up to the first part if second order were exact.", "Orbital moments are means over a site's atoms, projected on orthogonalised (Löwdin) atomic orbitals, in second variation, and positive where parallel to the atom's spin.", "The dipolar part is summed over the spin density of the run without spin–orbit coupling. It leaves out each atom's field on itself, taking an atom to be all the points that lie nearest to it.", "In its projected form, r²SCAN sees the spin density only along the direction that is being tested, so a tilt of the spins away from that direction has no exchange field.", "The finest k-mesh has 3,456 points. The directions' energies are summed on it by tetrahedra, which have no smearing but converge more slowly with the k-mesh. The density, the spin and orbital moments and the elements' shares have a Gaussian smearing of 0.1 eV. The PAW data and the cutoff, of 528 eV, are the defaults of the DFT code."]}, "run_times": {"this_property": ["r²SCAN single point (6 atoms, 432 k-points, spin-polarised): 24 s on 4 vCPUs (Intel Xeon).", "NumPy and SciPy, dipolar sum over the spin density: 4 s on 4 vCPUs (Intel Xeon).", "r²SCAN single point with force-theorem magnetic anisotropy, continued from the converged state (6 atoms, 432 k-points, 3,456-point k-mesh for the non-self-consistent bands, spin-polarised): 2.9 min on 4 vCPUs (Intel Xeon).", "Together these used 14 vCPU-minutes."]}}